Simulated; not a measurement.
{"formula": "SrCaMnTiO6", "space_group": "P2_1", "property": "relaxed structure and formation energy", "method": {"name": "r²SCAN+U (U = 1.7 eV on Mn and 1.4 eV on Ti)", "program": "dft", "known_error": "On oxides and halides with a U in our tests, it missed measured formation enthalpies by 0.03 eV per atom and volumes by 1% on average. Its competing phases and elements may have used any of our builds. Put on one zero, their energies agreed within 0.13 meV per atom in nine of ten, but about one magnetic run in fifty ended in another state."}, "notes": ["A learned potential took the relaxation's first steps, and DFT finished it. No distortion of lower symmetry was looked for, except any that an order of spins or orbitals brings, so the crystal may be unstable against one.", "The hull is built from a list of measured and predicted phases of these elements, in the same method. Most of those were relaxed by a learned potential and then loosely by DFT, which in a few left the potential's cell as it was.", "The energies of the metals with a U, and of O₂, F₂ and Cl₂, each have a shift that is fitted to measured formation enthalpies.", "A label such as O1 counts that element's sites, in the structure's order.", "The formation energy is relative to fcc Sr (ferromagnetic in r²SCAN, unlike the real metal; the moments lower that metal by about 8 meV per Sr atom), fcc Ca, Mn's fitted energy, Ti's fitted energy and O₂'s fitted energy.", "The relaxed crystal is itself among the listed phases, one from the Materials Project.", "Its gap is called direct or indirect in the zone of the magnetic cell, which is twice as large as the crystal's primitive cell and folds its bands.", "In our tests on oxides, the gap in r²SCAN with a U missed measured ones by 0.5 eV on average, and was about as often too wide as too narrow.", "r²SCAN+U can choose the wrong magnetic order, or give one to a crystal that really has none."], "values": {"formation_energy_eV_per_atom": -2.996, "energy_above_hull_meV_per_atom": 12, "band_gap_eV": 1.87, "gap_is_direct": true, "least_direct_gap_eV": 1.87, "density_g_per_cm3": 4.88, "volume_Å3_per_atom": 11.11, "magnetic_order": "antiferromagnetic", "kind_of_order_is_decided_in_this_method": true, "net_moment_μB_per_formula_unit": 0.0, "dimensions_of_bonding": 3, "is_polar": true, "nearest_neighbours_Å": {"Mn–O": 1.87, "Ti–O": 1.92, "Ca–O": 2.41, "Sr–O": 2.5}, "neighbours": {"Sr": "12 O at 2.50 to 3.03 Å [SrO₁₂ cuboctahedron]", "Ca": "12 O at 2.41 to 3.00 Å [distorted CaO₁₂ cuboctahedron]", "Mn": "6 O at 1.87 to 1.92 Å [MnO₆ octahedron]", "Ti": "6 O at 1.92 to 1.98 Å [TiO₆ octahedron]", "O1 and O2": "1 Mn at 1.89 to 1.90 Å, 1 Ti at 1.94 to 1.95 Å (Mn–O–Ti 166°), 2 Sr at 2.51 to 2.68 Å and 2 Ca (1 at 2.64 and 1 at 2.97 Å)", "O3": "1 Mn at 1.87 Å, 1 Ti at 1.92 Å (Mn–O–Ti 161°) and 4 Ca (2 at 2.41 to 2.55 and 2 at 2.88 to 3.00 Å)", "O4": "1 Mn at 1.92 Å, 1 Ti at 1.98 Å (Mn–O–Ti 167°) and 4 Sr at 2.50 to 2.90 Å", "O5 and O6": "1 Mn at 1.90 to 1.91 Å, 1 Ti at 1.95 to 1.97 Å (Mn–O–Ti 164°), 2 Ca at 2.46 to 2.59 Å and 2 Sr at 2.75 to 3.03 Å"}, "shortest_distances_of_other_pairs_Å": {"Ca–Ti": 3.19, "Ca–Mn": 3.19, "Sr–Mn": 3.26, "Sr–Ti": 3.27, "Mn–Ti": 3.74, "Sr–Sr": 3.79, "Ca–Ca": 3.8, "Sr–Ca": 3.81}, "lowest_mixture_of_other_formulas": [{"formula": "Sr3MnTi2O9", "space_group": "P-3m1", "share_of_atoms": 0.5, "formation_energy_eV_per_atom": -3.16, "structure_is_from": "Alexandria"}, {"formula": "Ca2Mn3O8", "space_group": "C2/m", "share_of_atoms": 0.217, "formation_energy_eV_per_atom": -2.432, "structure_is_from": "the Materials Project"}, {"formula": "CaTiO3", "space_group": "Pnma", "share_of_atoms": 0.167, "formation_energy_eV_per_atom": -3.455, "structure_is_from": "the Materials Project"}, {"formula": "Ca2MnO4", "space_group": "I4_1/acd", "share_of_atoms": 0.117, "formation_energy_eV_per_atom": -2.784, "structure_is_from": "the Materials Project"}], "energy_above_that_mixture_meV_per_atom": 12}, "structure": {"cell": {"a": 5.402, "b": 5.393, "c": 7.624, "beta": 90.04}, "sites": [["Sr", "2a", 0.2471, 0, 0.0005], ["Ca", "2a", 0.2523, 0.9666, 0.4998], ["Mn", "2a", 0.2484, 0.4877, 0.2539], ["Ti", "2a", 0.2484, 0.4871, 0.745], ["O", "2a", 0.0177, 0.7631, 0.7679], ["O", "2a", 0.0239, 0.7562, 0.2323], ["O", "2a", 0.1925, 0.4976, 0.4963], ["O", "2a", 0.2898, 0.4872, 0.0034], ["O", "2a", 0.474, 0.2203, 0.2827], ["O", "2a", 0.4827, 0.2139, 0.7172]], "relaxed_in": "r²SCAN+U (U = 1.7 eV on Mn and 1.4 eV on Ti)", "before_relaxation": {"source": "a calculated one from the Materials Project", "space_group": "P2_1", "cell": {"a": 5.468, "b": 5.454, "c": 7.704, "beta": 90.05}, "sites": [["Sr", "2a", 0.2463, 0, 0.0005], ["Ca", "2a", 0.2529, 0.9693, 0.4997], ["Mn", "2a", 0.2489, 0.4878, 0.2539], ["Ti", "2a", 0.2481, 0.4878, 0.745], ["O", "2a", 0.0165, 0.7595, 0.7707], ["O", "2a", 0.021, 0.7545, 0.2295], ["O", "2a", 0.1871, 0.4967, 0.4972], ["O", "2a", 0.2948, 0.4859, 0.0028], ["O", "2a", 0.4767, 0.2206, 0.2854], ["O", "2a", 0.4838, 0.2161, 0.7141]]}}, "notes_on_the_results": {"notes": ["Through its 12 O, Sr shares faces with 4 Sr, 2 Ca, 4 Mn and 4 Ti, and corners with 4 Sr and 8 Ca. Through its 12 O, Ca shares faces with 2 Sr, 4 Ca, 4 Mn and 4 Ti, and corners with 8 Sr and 4 Ca. Through its 6 O, Mn shares faces with 4 Sr and 4 Ca, and corners with 6 Ti. Through its 6 O, Ti shares faces with 4 Sr and 4 Ca, and corners with 6 Mn.", "Another structure of this formula, one from the Materials Project in space group Pma2, lies 19 meV per atom above the crystal.", "Occupations of the d shells' natural orbitals, out of 1 for each spin, with U = 1.7 eV on Mn and 1.4 eV on Ti: Mn, majority 0.99 × 3, 0.46 × 2 and minority 0.32 × 2, 0.15, 0.14 × 2; Ti, 0.28 × 2, 0.20, 0.19 × 2 in both spins."]}, "run_times": {"relaxation_and_ground_state": ["The learned potential PET-OMat, first guess at the structure, which DFT may not use (20 atoms): 11 s on 4 vCPUs (AMD EPYC).", "r²SCAN+U single point, 6 runs (20 atoms): from 20 s (36 k-points, light settings) to 47 s (36 k-points, spin-polarised) on 4 vCPUs (AMD EPYC), summing to 2.8 min.", "r²SCAN+U single point, 12 runs (spin-polarised): from 10 s (20 atoms, 36 k-points, light settings) to 2.0 min (40 atoms, 96 k-points) on 16 vCPUs (AMD EPYC), summing to 6.2 min.", "r²SCAN+U relaxation (20 atoms, 36 k-points, spin-polarised, 6 steps): 18 s on 16 vCPUs (AMD EPYC).", "r²SCAN+U single point with band energies, 2 runs (40 atoms, 96 k-points, spin-polarised): 70 s (bands at 7 k-points) and 3.0 min (bands at 68 k-points) on 16 vCPUs (AMD EPYC).", "Together these used 3.0 vCPU-hours."]}}